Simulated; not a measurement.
{"formula": "ScF3", "space_group": "R-3c", "property": "spin–orbit splittings at the band edges", "method": {"name": "r²SCAN with spin–orbit coupling", "program": "dft", "known_error": "In our tests on 11 semiconductors with no atom heavier than tellurium, r²SCAN's split-off energies were typically 5% under the measured ones (in Carrier and Wei, arXiv:cond-mat/0403409), while its gaps are usually too narrow, and its spin splittings have had only one test against measurement (Sakano et al., arXiv:1205.3005)."}, "notes": ["The bands, and so the gap, were made self-consistent with spin–orbit coupling, with no atom moved.", "The crystal has an inversion, which with time reversal keeps every level twofold, so no band's spins are split.", "The remaining notes are on the crystal's structure and ground state.", "The gap of a halide in r²SCAN is typically 25 to 35% too narrow, by our tests."], "values": {"r²SCAN_gap_without_the_coupling_eV": 7.08, "r²SCAN_gap_with_the_coupling_eV": 7.06, "valence_top_at": "Γ", "conduction_bottom_at": "Γ", "valence_spin_splitting_meV": 0, "valence_spin_splitting_coefficient_α_eV_Å": 0, "conduction_spin_splitting_meV": 0, "conduction_spin_splitting_coefficient_α_eV_Å": 0}, "structure": {"cell": {"a": 5.622, "c": 13.968}, "sites": [["Sc", "6b", 0, 0, 0], ["F", "18e", 0.4516, 0, 0.25]], "relaxed_in": "r²SCAN", "starting_structure": "a calculated one from the Materials Project"}, "ground_state": {"method": "r²SCAN", "program": "dft", "energy_above_hull_meV_per_atom": 0, "magnetic_order": "none"}, "notes_on_the_results": {"notes": ["Without the coupling, the valence edge at Γ has three levels within 50 meV. With it, the second pair of levels there lies 17 meV lower than the first, and the third 66 meV lower. The closest fit to one threefold level has a split-off energy of 32 meV. That doesn't count as a value, since unrelated levels can fit so small an energy by chance.", "Without the coupling, the conduction edge at Γ has three levels within 5.0 meV. With it, the second pair of levels there lies 3.5 meV higher than the first, and the third 23 meV higher. The closest fit to one threefold level has a split-off energy of 21 meV, with the reverse of the coupling's sign in p orbitals. That doesn't count as a value, since unrelated levels can fit so small an energy by chance."]}, "run_times": {"this_property": ["r²SCAN+SOC single point with band energies (8 atoms, 4×4×4 k-mesh, with a search for the band edges over many further k-points): 8 s on 16 vCPUs (AMD EPYC)."]}}